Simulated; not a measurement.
{"formula": "C8H6BrN3S", "space_group": "P2_1/c", "property": "Bader charges", "method": {"name": "r²SCAN+rVV10, with Bader's analysis of the density", "program": "our DFT code", "known_error": "In our tests on over 100 crystals, our DFT code's and VASP's mean charges of an element differed by 0.01 e in the median, and by about 0.3 e at most, in perchlorates, where our DFT code's match a calculation with all the electrons."}, "notes": ["Sites are numbered by element in the order of the structure's list, and are given only where an element's atoms differ by 0.05 e or more.", "A Bader charge is not an oxidation state: in a salt it's usually smaller, and in an alloy it also counts how the atoms share the space.", "Our own script averages the atoms' charges, and gives any maximum of the density on a bond between two like atoms of a non-metal or metalloid to those atoms.", "The remaining notes are on the crystal's structure and ground state.", "In a crystal of molecules, the gap in r²SCAN+rVV10 was typically 35 to 45% narrower than by G₀W₀ in our tests."], "values": {"mean_charges_e": {"C": 0.19, "H": 0.21, "N": -0.97, "S": 0.24, "Br": -0.1}, "charges_of_unlike_sites_e": {"C1": 1.07, "C2": 0.5, "C3": -0.01, "C4": 0.05, "C5": -0.01, "C6": -0.1, "C7": -0.03, "C8": 0.02, "H1": 0.51, "H2": 0.49, "H3": 0.07, "H4": 0.07, "H5": 0.05, "H6": 0.07, "N1": -1.35, "N2": -0.78, "N3": -0.77}, "mean_basin_volumes_Å3": {"C": 10.1, "H": 5.4, "N": 14.5, "S": 25.4, "Br": 35.9}}, "structure": {"cell": {"a": 14.614, "b": 7.972, "c": 7.543, "beta": 94.94}, "sites": [["C", "4e", 0.0632, 0.1712, 0.4469], ["C", "4e", 0.183, 0.5375, 0.9499], ["C", "4e", 0.2318, 0.668, 0.4589], ["C", "4e", 0.2547, 0.663, 0.9901], ["C", "4e", 0.2941, 0.5404, 0.5016], ["C", "4e", 0.3442, 0.6286, 0.062], ["C", "4e", 0.3816, 0.5786, 0.5779], ["C", "4e", 0.407, 0.7449, 0.6069], ["H", "4e", 0.0121, 0.137, 0.087], ["H", "4e", 0.0473, 0.682, 0.6242], ["H", "4e", 0.1628, 0.6391, 0.403], ["H", "4e", 0.2739, 0.0889, 0.9777], ["H", "4e", 0.4309, 0.0197, 0.1148], ["H", "4e", 0.4755, 0.7236, 0.1624], ["N", "4e", 0.0059, 0.2031, 0.9696], ["N", "4e", 0.055, 0.0674, 0.3092], ["N", "4e", 0.122, 0.55, 0.8144], ["S", "4e", 0.1601, 0.1294, 0.5914], ["Br", "4e", 0.3869, 0.0959, 0.5934]], "relaxed_in": "r²SCAN+rVV10", "starting_structure": "a measured one from the Crystallography Open Database"}, "ground_state": {"method": "r²SCAN+rVV10", "program": "our DFT code", "energy_above_hull_meV_per_atom": 304, "magnetic_order": "none"}, "notes_on_the_results": {"notes": ["The remaining notes are on the crystal's structure and ground state.", "Its volume ends 7% smaller than in the measured structure from which it began. The calculation leaves out thermal and zero-point expansion."]}, "run_times": {"this_property": ["Our DFT code, r²SCAN+rVV10 single point with Bader charges (76 atoms, 48 k-points): 57 s on 16 vCPUs (Intel Xeon)."]}}